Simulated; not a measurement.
{"formula": "EuRhIrSi2", "space_group": "I-4m2", "property": "magnetic ground state among collinear orders", "method": {"name": "r²SCAN", "program": "dft", "known_error": "On compounds whose moments are Eu's in our tests, it told rightly whether a magnet has a net moment or is an antiferromagnet in 40 of 65, gave a net moment to 25 of the 51 antiferromagnets, and gave moments to all 6 that have no magnetic order. Its competing phases and elements may have used any of our builds. Put on one zero, their energies agreed within 0.13 meV per atom in nine of ten, but about one magnetic run in fifty ended in another state."}, "notes": ["The moments are spins alone, and a site's is that within a sphere whose radius is about 0.4 of its atom's shortest bond.", "The values with spin–orbit coupling rest on a further run, with no atom moved and the spins started along c. All the others leave it out.", "r²SCAN puts Eu's filled 4f levels too high, which narrows the gap of a compound of divalent Eu or closes it, and its volume can be 5% too small. It also binds trivalent Eu too weakly, by about 0.6 eV for each Eu atom beyond its usual error, in our test against measurement.", "r²SCAN can choose the wrong magnetic order in a metal."], "caution": "Some of these results are doubtful; see the notes after them.", "values": {"magnetic_order": "antiferromagnetic", "kind_of_order_is_decided_in_this_method": false, "net_moment_μB_per_formula_unit": 0.0, "site_moments_μB": {"Eu": [6.69, -6.69]}, "with_spin_orbit": {"sizes_of_spin_moments_μB": {"Eu": 6.65}}, "without_it_on_the_same_k_points": {"sizes_of_spin_moments_μB": {"Eu": 6.69}}, "list_of_orders": [{"order": "parallel spins", "energy_meV_per_magnetic_atom": 0}, {"order": "the ground state's order (spins opposed in all of the Eu–Eu pairs at 4.09 Å and half at 5.86 Å)", "energy_meV_per_magnetic_atom": 0.0}, {"order": "spins opposed in none of the Eu–Eu pairs at 4.09 Å and all at 5.86 Å", "energy_meV_per_magnetic_atom": 2.8}, {"order": "spins opposed in half of the Eu–Eu pairs at 4.09 Å and half at 5.86 Å", "energy_meV_per_magnetic_atom": 8.8}]}, "structure": {"cell": {"a": 4.094, "c": 10.191}, "sites": [["Eu", "2a", 0, 0, 0], ["Rh", "2c", 0, 0.5, 0.25], ["Ir", "2d", 0, 0.5, 0.75], ["Si", "4e", 0, 0, 0.3716]], "relaxed_in": "r²SCAN", "starting_structure": "a calculated one from the Open Quantum Materials Database"}, "ground_state": {"method": "r²SCAN", "program": "dft", "energy_above_hull_meV_per_atom": 0}, "notes_on_the_results": {"notes": ["By their coarse meshes of k-points, the list's energies can be several meV off.", "The magnetic order is undecided, since the lowest states are too close to rank with confidence. One of them has a net moment of 6.9 μB per formula unit, and the values are for another. Spins are opposed in all of the Eu–Eu pairs at 4.09 Å and in none at 5.79 Å. The spins form alternating (110) layers, 2.9 Å apart.", "This is the lowest state found from four collinear starts. The list's distances and energies, per Eu, are from rougher runs with fewer k-points, on the structure relaxed from parallel spins. With the full k-points, and relaxed only where that promised a gain, this state lies 1.6 meV per Eu below parallel spins. Relaxing this order promised next to no gain, so its structure is the one to which the parallel start relaxed.", "Spin–orbit coupling takes the ground state's density of states at the Fermi level from 0.51 to 0.63 per eV per atom."]}}